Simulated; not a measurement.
{"formula": "Tl2PmDyS4", "space_group": "P2/m", "property": "relaxed structure and formation energy", "method": {"name": "r²SCAN+rVV10", "program": "our DFT code"}, "notes": ["A learned potential took the relaxation's first steps, and DFT finished it. No distortion of lower symmetry was looked for, except any that an order of spins or orbitals brings, so the crystal may be unstable against one.", "The values with spin–orbit coupling rest on a further run, with no atom moved. All the others leave it out. In our tests on six compounds, our DFT code and VASP differed by 0.01 eV per atom on average in the coupling's effect on the formation energy.", "The hull is built from a list of measured and predicted phases of these elements, in the same method. Most of those were relaxed by a learned potential and then loosely by DFT, which in a few left the potential's cell as it was.", "The density takes Pm's mass number as 145.", "A label such as Tl1 counts that element's sites, in the structure's order.", "Our list of phases has no other structure of this formula, so none was compared.", "Pm and Dy are calculated as trivalent, with their 4f electrons held in the core, so those moments and levels are left out. Their PAW files are pslibrary's, regenerated with an added f projector that was set by agreement with VASP.", "Holding 4f in the core leaves false steps in formation energy from one lanthanide to the next. The energy above the hull mostly cancels these steps. A frozen 4f shell overstates the lanthanides' contraction. In our r²SCAN tests against measured cells, insulators' volumes were typically 2% too large with Pr or Nd and 1 to 2% too small with Dy to Tm, against 0.5% too large with Y, La or Lu.", "Promethium has no stable isotope, so this crystal is radioactive.", "The gap in r²SCAN+rVV10 is typically 20 to 30% too narrow, by our tests.", "Its values with spin–orbit coupling are our DFT code's without it, plus the changes that VASP finds in r²SCAN, since our DFT code can't add it with our PAW files that hold 4f electrons in the core."], "values": {"formation_energy_eV_per_atom": -1.713, "energy_above_hull_meV_per_atom": 3, "band_gap_eV": 1.72, "gap_is_direct": false, "least_direct_gap_eV": 1.83, "density_g_per_cm3": 6.63, "volume_Å3_per_atom": 26.42, "magnetic_order_without_4f_moments": "none", "formation_energy_with_spin_orbit_eV_per_atom": -1.678, "band_gap_with_spin_orbit_eV": 1.65, "least_direct_gap_with_spin_orbit_eV": 1.82, "dimensions_of_bonding": 3, "is_polar": false, "nearest_neighbours_Å": {"Dy–S": 2.75, "Pm–S": 2.81, "Tl–S": 3.19}, "neighbours": {"Tl1": "6 S (4 at 3.24 and 2 at 3.25 Å) [TlS₆ octahedron, angles 77 to 103°]", "Tl2": "6 S at 3.19 Å [TlS₆ octahedron, angles 77 to 103°]", "Pm": "6 S (4 at 2.81 and 2 at 2.82 Å) [PmS₆ octahedron, angles 86 to 94°]", "Dy": "6 S (2 at 2.75 and 4 at 2.76 Å) [DyS₆ octahedron, angles 86 to 94°]", "S1": "1 Dy at 2.75 Å, 2 Pm at 2.81 Å and 3 Tl (2 at 3.19 and 1 at 3.25 Å)", "S2": "2 Dy at 2.76 Å, 1 Pm at 2.82 Å and 3 Tl (1 at 3.19 and 2 at 3.24 Å)"}, "lowest_mixture_of_other_formulas": [{"formula": "TlDyS2", "space_group": "R-3m", "share_of_atoms": 0.5, "formation_energy_eV_per_atom": -1.739, "structure_is_from": "the Materials Project"}, {"formula": "TlPmS2", "space_group": "R-3m", "share_of_atoms": 0.5, "formation_energy_eV_per_atom": -1.695, "structure_is_by_analogy": true}], "energy_above_that_mixture_meV_per_atom": 3}, "structure": {"cell": {"a": 7.013, "b": 4.047, "c": 7.805, "beta": 107.41}, "sites": [["Tl", "1a", 0, 0, 0], ["Tl", "1e", 0.5, 0.5, 0], ["Pm", "1f", 0, 0.5, 0.5], ["Dy", "1g", 0.5, 0, 0.5], ["S", "2m", 0.2416, 0, 0.7044], ["S", "2n", 0.2728, 0.5, 0.2987]], "relaxed_in": "r²SCAN+rVV10", "before_relaxation": {"source": "a calculated one from the Alexandria database", "space_group": "P2/m", "cell": {"a": 7.087, "b": 4.09, "c": 7.874, "beta": 107.43}, "sites": [["Tl", "1a", 0, 0, 0], ["Tl", "1e", 0.5, 0.5, 0], ["Pm", "1f", 0, 0.5, 0.5], ["Dy", "1g", 0.5, 0, 0.5], ["S", "2m", 0.24, 0, 0.7016], ["S", "2n", 0.2732, 0.5, 0.301]]}}, "notes_on_the_results": {"notes": ["Through its 6 S, Tl1 shares edges with 6 Tl, 4 Pm and 2 Dy, and corners with 6 Dy. Through its 6 S, Tl2 shares edges with 6 Tl, 2 Pm and 4 Dy, and corners with 6 Pm. Through its 6 S, Pm shares edges with 6 Tl, 2 Pm and 4 Dy, and corners with 6 Tl. Through its 6 S, Dy shares edges with 6 Tl, 4 Pm and 2 Dy, and corners with 6 Tl.", "The formation energy is relative to hcp Tl, double hcp Pm, hcp Dy (taken without spin, though weak 5d moments would lower that metal by about 20 meV per atom in r²SCAN with 4f frozen) and orthorhombic S₈.", "No moments survive from a start with parallel spins.", "The band gap is indirect, from the zone-boundary point k = (0, 0, 0.5) to the zone-boundary point k = (0.5, 0.5, −0.5). The least direct gap lies at the zone-boundary point k = (0, 0, 0.5). Here k is in the reciprocal axes of the conventional cell.", "In VASP's r²SCAN, the gap with spin–orbit coupling is 1.71 eV, against 1.79 eV without it."], "on_the_method": {"known_error": "On compounds with a large volume per atom in our tests, it missed measured formation enthalpies by 0.06 eV per atom and volumes by 1.7% on average. Its competing phases and elements may have used any of our builds. Put on one zero, their energies agreed within 0.13 meV per atom in nine of ten, but about one magnetic run in fifty ended in another state."}}, "run_times": {"relaxation_and_ground_state": ["The learned potential PET-OMat, first guess at the structure, which DFT may not use (8 atoms): 11 s on 4 vCPUs (AMD EPYC).", "Our DFT code, r²SCAN+rVV10 single point (8 atoms, 48 k-points, spin-polarised): 14 s on 4 vCPUs (Intel Xeon).", "Our DFT code, r²SCAN+rVV10 relaxation (8 atoms, 48 k-points, 5 steps): 15 s on 4 vCPUs (Intel Xeon).", "Our DFT code, r²SCAN+rVV10 relaxation (8 atoms, 200 k-points, 3 steps): 18 s on 16 vCPUs (Intel Xeon).", "Our DFT code, r²SCAN+rVV10 single point with band energies (8 atoms, 48 k-points, bands at 112 k-points): 9 s on 16 vCPUs (Intel Xeon).", "Our DFT code, r²SCAN+rVV10 single point with band energies (8 atoms, 48 k-points, bands at 33 k-points): 14 s on 4 vCPUs (Intel Xeon)."]}}